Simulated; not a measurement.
{"title": "Si in place of C, by its depth in H-covered diamond(001)-2×1", "sort": "surface segregation", "process": "epitaxy on diamond from the vapour, or its doping, pretreatment or contamination", "equation": "Si (deep) + C (shallow) → Si (shallow) + C (deep)", "surface": "H-covered diamond(001)-2×1: rows of dimers, eight to a cell. Each dangling bond bears H.", "series": [{"series": "surface segregation, as the crystal changes (dopant: Si; face: (001)-2×1; cover: H)", "what_changes": "the crystal", "here": "diamond"}, {"series": "surface segregation, as the dopant changes (crystal: diamond; face: (001)-2×1; cover: H)", "what_changes": "the dopant", "here": "Si"}, {"series": "surface segregation, as the face changes (dopant: Si; crystal: diamond; cover: H)", "what_changes": "the face", "here": "(001)-2×1"}, {"series": "surface segregation, as the cover changes (dopant: Si; crystal: diamond; face: (001)-2×1)", "what_changes": "the cover", "here": "H"}], "method": {"slab": "The slab has 14 atomic layers, and was built at the bulk's r²SCAN+rVV10 lattice constants. Its lowest two layers are held, as is the underside's ending of H on dimers. The top's reconstruction and cover were chosen, and weren't tested against others. The dopant was relaxed from the lattice's sites. No other form, such as an interstitial, was searched for. For this record DFT relaxed all but the 48 held atoms of the slab's 256 (SiC₂₂₃H₃₂), in a periodic cell of 10.06 by 10.06 Å at 90° (1.01 nm²) that is 25 Å high.", "dft": "Plane-wave PAW DFT in our DFT code, with a cutoff of 510 eV (around which the plane waves fade out), a 2×2 mesh of k-points shifted from Γ by 0.5 and 0.5 of a step, Gaussian smearing of 0.02 eV and a dipole correction. Structures were converged on r²SCAN+rVV10's own forces, to 0.03 eV/Å unless a doubt says otherwise, by our optimiser, in which a learned potential only chooses the next point. Each energy is then a single point with a search for lower electronic states, magnetic ones included. The values in HSE06-D3(BJ), rev-vdW-DF2, RPBE and ωB97M-V are such single points on r²SCAN+rVV10's structures, and not those methods' own minima or saddles. RPBE has no dispersion term, so can put a state that dispersion binds, as it does a large adsorbed molecule, far too high.", "search": "Each slab was relaxed by DFT from the built lattice, with no search for rebuilt forms, so a lower form may exist."}, "known_errors": ["This sort of step missed our check against measurements. Against 6 measured segregation enthalpies on Si(001) and Ge(001), r²SCAN+rVV10 was off by 0.29 eV on average (53% of their mean size), and too low in 4. On the same structures the error was 0.30 eV (53%) in HSE06-D3(BJ), 0.26 eV (47%) in rev-vdW-DF2, 0.28 eV (51%) in RPBE. Of 9 differences over 0.3 eV between those cases, r²SCAN+rVV10 had the right sign in 8, and was off by 0.39 eV (72%) on average. The references are all one laboratory's, from growth that may not have reached equilibrium, and no compound was checked.", "On our structures, mostly of non-metals, VASP's single points repeated 133 of r²SCAN+rVV10's barriers to 0.008 eV on average (1% of their mean size), and 159 reaction energies to 0.012 eV (1%). A finer k-mesh moved such values by under 0.01 eV on average (under 1%), and by 0.17 eV at most.", "Segregation energies can depend more on the k-mesh than that average, where the dopant gives a carrier. A dopant can also give its carrier to the surface's own states, and its energy then needn't have levelled off by the deep reference's layer.", "Energies are electronic ones, extrapolated to no smearing, with no zero-point, thermal or entropy terms and no spin–orbit coupling. They hold for this slab and coverage, and the slab's size wasn't varied for this case."], "values": [{"quantity": "segregation energy to the top atomic layer", "definition": "The neutral slab's energy with the Si atom there, less that with it in the ninth atomic layer, so it's negative where the shallower site is favoured. There is one Si atom to 101 Å² of the face, so neither state is the dilute bulk's. In a covered site the Si atom starts bonded to that site's H.", "eV": {"r²SCAN+rVV10": -3.16, "HSE06-D3(BJ)": -2.94, "rev-vdW-DF2": -3.14, "RPBE": -3.07, "ωB97M-V": -3.14}, "agreement": "The slab's 4 methods with dispersion agree on the sign, and span 0.22 eV, or 7% of r²SCAN+rVV10's value. RPBE, without dispersion, has the same sign as r²SCAN+rVV10."}, {"quantity": "segregation energy to the second atomic layer", "definition": "As for the value before, at this site.", "eV": {"r²SCAN+rVV10": -2.08, "HSE06-D3(BJ)": -1.94, "rev-vdW-DF2": -2.0, "RPBE": -1.93, "ωB97M-V": -2.06}, "agreement": "The slab's 4 methods with dispersion agree on the sign, and span 0.14 eV, or 7% of r²SCAN+rVV10's value. RPBE, without dispersion, has the same sign as r²SCAN+rVV10."}, {"quantity": "segregation energy to the third atomic layer (between the dimer rows)", "definition": "As for the value before, at this site.", "eV": {"r²SCAN+rVV10": -1.89, "HSE06-D3(BJ)": -1.85, "rev-vdW-DF2": -1.8, "RPBE": -1.76, "ωB97M-V": -1.89}, "agreement": "The slab's 4 methods with dispersion agree on the sign, and span 0.09 eV, or 5% of r²SCAN+rVV10's value. RPBE, without dispersion, has the same sign as r²SCAN+rVV10."}, {"quantity": "segregation energy to the third atomic layer (under a dimer row)", "definition": "As for the value before, at this site.", "eV": {"r²SCAN+rVV10": 0.23, "HSE06-D3(BJ)": 0.31, "rev-vdW-DF2": 0.2, "RPBE": 0.19, "ωB97M-V": 0.24}, "agreement": "The slab's 4 methods with dispersion agree on the sign, and span 0.11 eV, or 48% of r²SCAN+rVV10's value. RPBE, without dispersion, has the same sign as r²SCAN+rVV10."}, {"quantity": "segregation energy to the fourth atomic layer (between the dimer rows)", "definition": "As for the value before, at this site.", "eV": {"r²SCAN+rVV10": -1.07, "HSE06-D3(BJ)": -1.07, "rev-vdW-DF2": -1.03, "RPBE": -1.03, "ωB97M-V": -1.09}, "agreement": "The slab's 4 methods with dispersion agree on the sign, and span 0.06 eV, or 6% of r²SCAN+rVV10's value. RPBE, without dispersion, has the same sign as r²SCAN+rVV10."}, {"quantity": "segregation energy to the fourth atomic layer (under a dimer row)", "definition": "As for the value before, at this site.", "eV": {"r²SCAN+rVV10": 0.79, "HSE06-D3(BJ)": 0.84, "rev-vdW-DF2": 0.75, "RPBE": 0.75, "ωB97M-V": 0.8}, "agreement": "The slab's 4 methods with dispersion agree on the sign, and span 0.09 eV, or 11% of r²SCAN+rVV10's value. RPBE, without dispersion, has the same sign as r²SCAN+rVV10."}, {"quantity": "segregation energy to the sixth atomic layer", "definition": "As for the value before, at this site.", "eV": {"r²SCAN+rVV10": -0.02, "HSE06-D3(BJ)": -0.03, "rev-vdW-DF2": -0.02, "RPBE": -0.03, "ωB97M-V": -0.03}, "agreement": "The slab's 4 methods with dispersion agree on the sign, and span 0.01 eV."}], "states": {"about": "All of these are r²SCAN+rVV10's, unless a key names another method. An atom's number is its place in the cell, and a bonded neighbour is any atom within about 1.3 times the sum of the covalent radii, which at a saddle can be a mere contact. A slab's gap and edges are those of the whole thin slab at its k-points, surface states and underside included, so they aren't the material's own. Those points omit Γ, so they can overstate even the slab's gap, and serve only to compare states. The dipole is the whole cell's, and is positive where its positive end is on top.", "each": [{"state": "Si in the top atomic layer", "formula": "SiC₂₂₃H₃₂", "forms_relaxed_by_dft": 1, "bonded_neighbours_Å": {"Si6": "H255 1.49, C26 1.82, C22 1.82, C7 1.90"}, "bader_charges_e": {"Si6": 2.84}, "gap_eV": {"r²SCAN+rVV10": 3.76, "HSE06-D3(BJ)": 4.09}, "band_edges_from_the_vacuum_eV": {"r²SCAN+rVV10": {"highest_filled": -4.04, "lowest_empty": -0.28}, "HSE06-D3(BJ)": {"highest_filled": -4.48, "lowest_empty": -0.39}}, "dipole_e_Å": 0.08, "positions_Å": "Si6 4.18 3.77 18.78; C7 6.07 3.77 18.50; C22 3.81 2.42 17.63; C26 3.81 5.13 17.63; H255 3.60 3.77 20.16"}, {"state": "Si in the second atomic layer", "formula": "SiC₂₂₃H₃₂", "forms_relaxed_by_dft": 1, "bonded_neighbours_Å": {"Si22": "C6 1.78, C2 1.78, C38 1.80, C39 1.83"}, "bader_charges_e": {"Si22": 2.95}, "gap_eV": {"r²SCAN+rVV10": 3.64, "HSE06-D3(BJ)": 3.97}, "band_edges_from_the_vacuum_eV": {"r²SCAN+rVV10": {"highest_filled": -3.92, "lowest_empty": -0.28}, "HSE06-D3(BJ)": {"highest_filled": -4.36, "lowest_empty": -0.39}}, "dipole_e_Å": 0.14, "positions_Å": "C2 4.35 1.03 18.69; C6 4.35 4.00 18.69; Si22 3.77 2.52 17.91; C38 2.37 2.52 16.78; C39 5.08 2.52 16.64"}, {"state": "Si in the third atomic layer (between the dimer rows)", "formula": "SiC₂₂₃H₃₂", "forms_relaxed_by_dft": 1, "bonded_neighbours_Å": {"Si38": "C22 1.75, C21 1.75, C50 1.77, C54 1.77"}, "bader_charges_e": {"Si38": 3.04}, "gap_eV": {"r²SCAN+rVV10": 3.6, "HSE06-D3(BJ)": 3.93}, "band_edges_from_the_vacuum_eV": {"r²SCAN+rVV10": {"highest_filled": -3.88, "lowest_empty": -0.28}, "HSE06-D3(BJ)": {"highest_filled": -4.32, "lowest_empty": -0.39}}, "dipole_e_Å": 0.15, "positions_Å": "C21 1.00 2.52 17.81; C22 4.03 2.52 17.81; Si38 2.52 2.52 16.93; C50 2.52 1.14 15.81; C54 2.52 3.89 15.81"}, {"state": "Si in the third atomic layer (under a dimer row)", "formula": "SiC₂₂₃H₃₂", "forms_relaxed_by_dft": 1, "bonded_neighbours_Å": {"Si39": "8 C at 1.73 to 2.37"}, "bader_charges_e": {"Si39": 3.05}, "gap_eV": {"r²SCAN+rVV10": 3.74, "HSE06-D3(BJ)": 4.08}, "band_edges_from_the_vacuum_eV": {"r²SCAN+rVV10": {"highest_filled": -4.05, "lowest_empty": -0.3}, "HSE06-D3(BJ)": {"highest_filled": -4.48, "lowest_empty": -0.4}}, "dipole_e_Å": 0.06, "positions_Å": "C2 4.18 1.22 18.52; C3 5.88 1.21 18.52; C6 4.18 3.82 18.52; C7 5.88 3.82 18.52; C22 3.69 2.52 17.85; C23 6.38 2.52 17.85; Si39 5.03 2.52 16.73; C51 5.03 1.12 15.71; C55 5.03 3.91 15.71"}, {"state": "Si in the fourth atomic layer (between the dimer rows)", "formula": "SiC₂₂₃H₃₂", "forms_relaxed_by_dft": 1, "bonded_neighbours_Å": {"Si54": "C38 1.75, C42 1.75, C70 1.75, C69 1.75"}, "bader_charges_e": {"Si54": 3.04}, "gap_eV": {"r²SCAN+rVV10": 3.66, "HSE06-D3(BJ)": 3.98}, "band_edges_from_the_vacuum_eV": {"r²SCAN+rVV10": {"highest_filled": -3.93, "lowest_empty": -0.28}, "HSE06-D3(BJ)": {"highest_filled": -4.37, "lowest_empty": -0.39}}, "dipole_e_Å": 0.12, "positions_Å": "C38 2.52 2.37 16.98; C42 2.52 5.17 16.98; Si54 2.52 3.77 15.94; C69 1.14 3.77 14.85; C70 3.89 3.77 14.85"}, {"state": "Si in the fourth atomic layer (under a dimer row)", "formula": "SiC₂₂₃H₃₂", "forms_relaxed_by_dft": 1, "bonded_neighbours_Å": {"Si55": "C39 1.71, C43 1.71, C71 1.71, C70 1.71"}, "bader_charges_e": {"Si55": 3.08}, "gap_eV": {"r²SCAN+rVV10": 3.69, "HSE06-D3(BJ)": 4.01}, "band_edges_from_the_vacuum_eV": {"r²SCAN+rVV10": {"highest_filled": -3.97, "lowest_empty": -0.28}, "HSE06-D3(BJ)": {"highest_filled": -4.4, "lowest_empty": -0.39}}, "dipole_e_Å": 0.09, "positions_Å": "C39 5.03 2.36 16.75; C43 5.03 5.18 16.75; Si55 5.03 3.77 15.78; C70 3.61 3.77 14.84; C71 6.46 3.77 14.84"}, {"state": "Si in the sixth atomic layer", "formula": "SiC₂₂₃H₃₂", "forms_relaxed_by_dft": 1, "bonded_neighbours_Å": {"Si86": "C102 1.72, C70 1.72, C66 1.72, C103 1.73"}, "bader_charges_e": {"Si86": 3.07}, "gap_eV": {"r²SCAN+rVV10": 3.65, "HSE06-D3(BJ)": 3.98}, "band_edges_from_the_vacuum_eV": {"r²SCAN+rVV10": {"highest_filled": -3.93, "lowest_empty": -0.28}, "HSE06-D3(BJ)": {"highest_filled": -4.36, "lowest_empty": -0.39}}, "dipole_e_Å": 0.1, "positions_Å": "C66 3.75 1.11 15.06; C70 3.75 3.92 15.06; Si86 3.76 2.52 14.06; C102 2.37 2.52 13.05; C103 5.17 2.52 13.06"}, {"state": "Si in the ninth atomic layer", "formula": "SiC₂₂₃H₃₂", "forms_relaxed_by_dft": 1, "bonded_neighbours_Å": {"Si134": "C118 1.72, C154 1.72, C150 1.72, C119 1.73"}, "bader_charges_e": {"Si134": 3.07}, "gap_eV": {"r²SCAN+rVV10": 3.66, "HSE06-D3(BJ)": 3.98}, "band_edges_from_the_vacuum_eV": {"r²SCAN+rVV10": {"highest_filled": -3.93, "lowest_empty": -0.28}, "HSE06-D3(BJ)": {"highest_filled": -4.36, "lowest_empty": -0.39}}, "dipole_e_Å": 0.1, "positions_Å": "C118 2.37 3.77 12.39; C119 5.18 3.77 12.38; Si134 3.76 3.77 11.39; C150 3.75 2.37 10.39; C154 3.75 5.17 10.39"}]}, "run_times": ["r²SCAN+rVV10 relaxation in our DFT code, with the learned potential PET-MAD choosing the steps, 8 runs (256 atoms): 66 to 215 s each on 16 vCPUs (AMD EPYC, Intel Xeon).", "r²SCAN+rVV10 single point in our DFT code, with a search for lower electronic states, 8 runs (256 atoms): 140 to 457 s each on 16 vCPUs (AMD EPYC, AMD EPYC 9755, Intel Xeon).", "rev-vdW-DF2 single point in our DFT code, with a search for lower electronic states, 8 runs (256 atoms): 112 to 261 s each on 16 vCPUs (AMD EPYC, AMD EPYC 9755, Intel Xeon).", "RPBE single point in our DFT code, with a search for lower electronic states, 8 runs (256 atoms): 70 to 509 s each on 16 vCPUs (AMD EPYC, Intel Xeon, Intel Xeon 6975P-C).", "HSE06-D3(BJ) single point in our DFT code, with a search for lower electronic states, 8 runs (256 atoms): 728 to 1,997 s each on 16 vCPUs (AMD EPYC, AMD EPYC 9755, Intel Xeon).", "ωB97M-V single point in our DFT code, with a search for lower electronic states, 8 runs (256 atoms): 2,340 to 6,461 s each on 16 vCPUs (AMD EPYC, Intel Xeon)."]}